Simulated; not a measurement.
{"formula": "YbSi3", "space_group": "I4/mmm", "property": "orbital make-up of the electronic states", "method": {"name": "r²SCAN, with Löwdin's projections of the states", "program": "our DFT code", "known_error": "In our tests on 61 crystals, our DFT code and VASP agreed within 0.05 eV on a centre and 1 point on a share nine times in ten, but another choice of orbitals often changes a share by 10 to 60% of itself, and typically moves a centre by 0.1 eV, or by 0.3 for an early metal's d and 0.7 for a metal's p."}, "notes": ["Our DFT code projects the states on free atoms' orbitals, made orthogonal by Löwdin's method, and our own script averages over energy, so counts and shares are approximate.", "A shell's centre is the mean energy of the middle 80% of its filled states, over all its element's atoms, and its marks are the means around their 10% and 90% points. Its count includes its share of the bonds, so a formally empty shell has one too.", "Energies are from the Fermi level, and states are counted down to −12 eV, or −17 for Yb 5d and Si 3p. A shell may have gaps between its marks, so its centre is a mean and needn't be a level. Weight in a distant band can pull a mark far out, and the centre too.", "Densities of states are of both spins, and are converged to about 5%, except beside narrow peaks and in dips. Those at the Fermi level are averaged over about 0.1 eV, so beside a steep edge they take in its tail.", "The rest of the states lies in shells that aren't named, such as most elements' outer s, or in no orbital, as between the atoms. Most metals' empty p shells aren't projected on, so their neighbours' counts and shares take in part of that weight.", "The d shell of Yb is wide enough to take in part of the neighbours' states, so its weight in the filled states and at the Fermi level can be too high.", "These states are calculated without spin–orbit coupling, which would split Yb 4f.", "The remaining notes are on the crystal's structure and ground state.", "r²SCAN binds trivalent Yb too weakly, by about 0.6 eV for each Yb atom beyond its usual error, and divalent YbCl₂ by 0.4, in our tests against measurement. It also puts Yb's filled 4f levels too high, which narrows the gap of a compound of divalent Yb or closes it."], "values": {"filled_shells": {"Yb 5d": {"electrons_per_atom": 2.3, "centre_eV": -4.36, "lower_mark_eV": -10.4, "upper_mark_eV": -0.8}, "Yb 4f": {"electrons_per_atom": 13.7, "centre_eV": -0.64, "lower_mark_eV": -0.8, "upper_mark_eV": -0.5}, "Si 3p": {"electrons_per_atom": 2.6, "centre_eV": -4.09, "lower_mark_eV": -9.3, "upper_mark_eV": -1.1}}, "states_at_the_fermi_level_per_eV_per_atom": 0.56, "mean_states_per_eV_per_atom_in_ranges_from_the_fermi_level": {"−1.5 to 0 eV": 2.56, "−0.3 to 0 eV": 0.47, "0 to 0.3 eV": 0.43, "0 to 1.5 eV": 0.38}, "shares_at_the_fermi_level_percent": {"Si 3p": 41, "Yb 4f": 32, "Yb 5d": 15, "the rest": 13}, "states_at_the_fermi_level_per_eV_per_atom_of_its_element": {"Yb 5d": 0.33, "Yb 4f": 0.71, "Si 3p": 0.3}}, "structure": {"cell": {"a": 7.143, "c": 10.67}, "sites": [["Yb", "4d", 0, 0.5, 0.25], ["Yb", "4e", 0, 0, 0.1708], ["Si", "8i", 0.3283, 0, 0], ["Si", "16m", 0.1863, 0.1863, 0.3864]], "relaxed_in": "r²SCAN", "starting_structure": "a measured one from the Crystallography Open Database"}, "ground_state": {"method": "r²SCAN", "program": "our DFT code", "energy_above_hull_meV_per_atom": 111, "magnetic_order": "none"}, "notes_on_the_results": {"notes": ["Within 1.5 eV of the Fermi level the density of states, per eV and atom and averaged over about 0.1 eV, is highest (11.24) at −0.60 eV. It stays above half of that from −0.78 to −0.48 eV. Within 1.5 eV of the Fermi level it is lowest (0.23) at +0.40 eV.", "The remaining notes are on the crystal's structure and ground state.", "Spin–orbit coupling takes the ground state's density of states at the Fermi level from 0.56 to 0.67 per eV per atom."]}, "run_times": {"this_property": ["Our DFT code, r²SCAN single point with density of states (16 atoms, 7×7×7 k-mesh, 12×12×12 k-mesh for the density of states): 37 s on 16 vCPUs (AMD EPYC)."]}}